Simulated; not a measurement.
{"film": "amorphous In–Ga–Zn oxide (In:Ga:Zn = 5:1:6)", "defect": "two H in an oxygen vacancy", "series": "Pairs of H in oxygen vacancies in amorphous In–Ga–Zn oxide (In:Ga:Zn = 5:1:6), from site to site", "method": "Plane-wave PAW DFT in our DFT code, at the one k-point (¼, ¼, ¼) and at the film's own fixed lattice. r²SCAN found the structures, with the middle of a smooth cutoff at 330 eV in the searches and then at 540 eV. HSE06, DD-PBE0 and HISS are single points at those structures, at 510 eV. DD-PBE0 has 1/ε∞ = 0.256 of exact exchange, by the film's calculated ε∞, and HISS is a double range-separated hybrid. An even number of electrons was relaxed without spin, and then tested for a lower magnetic state in r²SCAN, but in the hybrids only at saddles with a narrow gap. \"HSE06, relaxed\" is no single point, but has each structure converged again in HSE06. At each charge DFT relaxed starting structures about the site, and for a full shell that stayed there a learned potential proposed more. The lowest form at the site was taken, which needn't be the lowest in the cell. Where hops were searched, it then settled, step by step, into any lower minimum that it reaches with its electrons kept, either over less than 0.2 eV or, if that minimum is no hop away, by a way no higher than its lowest hop. Values are for the settled form unless they say otherwise. At charge 0 only forms with both H on metals were searched, and others may lie lower. At +2, which was searched less widely, the pair is H₂, or one H on metal with a hydroxyl near it. A formation energy has the Fermi level at the conduction edge, counts O from ½O₂ and H from ½H₂ at rest, and has Kumagai and Oba's correction for a charge's images. A level (q/q′) is the Fermi level at which those charges tie. Levels are counted from the same method's conduction edge in the perfect cell, with its atoms at rest, so a negative one is in the gap and a positive one in the band. That edge is at Γ, from a 2×2×2 mesh. Electrons that spread over more than a quarter of the atoms are the band's, and give no value. Atoms' shares and charges, lengths and harmonic wavenumbers are r²SCAN's. A free energy adds the ideal gas and three modes for each atom that comes or goes, and no other change in the film's vibrations or edges. To see whether the glass itself had relaxed, each full shell's form was undone, with any missing O put back in the best of up to 25 holes. A form one hop away wasn't, and may include such a gain. It's the end of one of the lowest few hops, and others may end lower. In, Ga and Zn count as bonded to O within 2.65, 2.35 and 2.5 Å, and to H within 2.45, 2.2 and 2.25. A bond to O is broken or made if it passes that by 0.15 Å on both sides. Coordinates are in Å from the O, the vacant site, the H or the middle of two H.", "film's_making": "The film is modelled by 7 cubic, periodic and stoichiometric cells of 162 atoms, with no surface and no hydrogen of their own. A learned potential cooled each from a melt, at 10 K/ps from 1,900 to 700 K, at no pressure. 1 more of this film's cells was dropped for beginning to crystallise. r²SCAN relaxed the cells to zero pressure, though a cube keeps a shear stress of about 1 GPa, and aged them: it put a vacancy (neutral, and +2) or a proton at each O, or a hydride beside each metal atom, relaxed, undid that and relaxed again, and kept any form that was over 0.04 eV lower with no O–O or metal–metal bond. A wider search can still find lower ones. A sputtered or ALD film isn't made so, and its structure may differ.", "known_errors": "At 34 sites r²SCAN's search was repeated with twice the effort and another seed. Of their 60 forms, 49 kept their energy within 0.05 eV. Seven came out lower, by up to 0.4 eV (about 30% of r²SCAN's gap), and four higher, by up to 0.75. Forms in five compositions were relaxed again in cells eight times as large, in r²SCAN at the lower cutoff and with no new search. Some bare vacancies then gave their electrons to the band, and fell by 0.4 to 1.5 eV (30% of r²SCAN's gap or more), so the small cell can hold forms that a film wouldn't. They were all three neutral ones whose filled level lay within 0.3 eV of the conduction edge, three of 13 from there to 0.7, and seven of nine at +1 within 0.6, but none of 13 deeper forms. With electrons kept at the defect, 39 levels moved by 0.05 eV (root mean square; 4% of that gap), and 81 formation energies by 0.06, but 20 others, in which more than five atoms move over 0.5 Å, by 0.18 (15%). At the same structures, 16 r²SCAN levels differed in VASP by 0.04 eV, and 40 formation energies by 0.07 (root mean squares; 3 and 5% of the gap). From each method's conduction edge, 29 levels lay on average 0.57 eV higher in r²SCAN than in the RPA with G₀W₀'s edge, and 0.40 higher in HSE06 (19 and 14% of G₀W₀'s gap). DD-PBE0's and HISS's differed from the RPA's by 2 and 5% of it (root mean squares), though their gaps are 17% wider.", "lab_check": "We found no measured thermodynamic level or formation energy of this defect in an amorphous film, so those and their trends with composition are unchecked. HSE06's gap of amorphous InGaZnO₄ is 21% under measured ones, and DD-PBE0's and HISS's are 8 to 9% over.", "cell": {"atoms": "In30 Ga6 Zn36 O90", "side_Å": 12.75, "film's_density_g/cm³": 6.14}, "site": "cell 4, site 151 (In2Ga), an O that was chosen at random, apart from its cell's others", "that_O_in_the_perfect_film": {"its_metals_(and_how_many_O_each_has)": "Ga at 1.84 Å (4 O), In at 2.06 Å (4 O), In at 2.16 Å (6 O)", "Bader_charge_e": -1.31, "electron's_potential_energy_over_the_mean_at_O_eV": -0.32, "atoms_within_3.5_Å_xyz": "O 0.00 0.00 0.00; Ga 1.58 -0.49 -0.79; In -0.17 -0.81 1.88; In -0.30 1.76 -1.22; O 2.05 1.35 -1.03; O 1.06 -1.47 -2.23; O -0.18 1.03 2.90; O -2.27 0.81 -1.93; O -1.33 2.85 0.16; O 2.96 -1.14 0.17; O -0.03 -3.22 0.57; Zn -0.60 2.61 1.90; O -2.04 -1.62 2.09; Zn 0.02 -3.11 -1.42"}, "cell's_gap_eV": {"r²SCAN": 1.13, "HSE06": 2.22, "DD-PBE0": 2.97, "HISS": 3.11, "HSE06, relaxed": 2.28}, "calculated_static_permittivity_in_the_correction": 13.6, "charges": [{"charge": "+2", "starting_structures": "31, of which 1 went to another place or bonding", "hydrogen_is": "one H on metal and a hydroxyl", "hydrogen": [{"nearest_O_Å": 2.721, "its_metals": "Ga at 1.67 Å (3 O), In at 1.87 Å (4 O)", "other_H_Å": 4.225, "Bader_charge_e": -0.44}, {"nearest_O_Å": 1.011, "next_O_Å": 1.61, "between_those_O_Å": 2.61, "nearest_O's_metals": "Zn at 2.04 Å (5 O), Zn at 2.09 Å (4 O), In at 2.22 Å (6 O)", "other_H_Å": 4.225, "Bader_charge_e": 0.62}], "from_the_chosen_site_Å": 2.29, "film's_change": {"furthest_move": "In by 1.16 Å", "move_over_0.5_Å": "1 In, 1 Zn and 1 O", "bonds_broken": "2 In–O and 1 Zn–O", "bonds_made": "1 In–O and 1 Zn–O"}, "H's_wavenumbers_cm⁻¹": [2824, 1671, 1215, 1057, 1015, 604], "formation_energy_eV": {"r²SCAN": 2.16, "HSE06": 2.38, "DD-PBE0": 3.04, "HISS": 3.37, "HSE06, relaxed": 2.43}, "of_which_the_images'_correction_in_r²SCAN_eV": 0.29, "to_add_for_a_free_energy_eV": {"for its H, against 0.05 bar of H₂": {"100 °C": 0.75}, "note": "Those two gases can't be in equilibrium together. In H₂, water sets a far lower potential for O, which wasn't calculated."}}, {"charge": "+1", "starting_structures": "2, of which 1 gave electrons to the conduction band", "hydrogen_is": "two H on metals", "hydrogen": [{"nearest_O_Å": 2.722, "its_metals": "Ga at 1.65 Å (3 O), In at 1.88 Å (4 O)", "other_H_Å": 2.657, "Bader_charge_e": -0.43}, {"nearest_O_Å": 2.173, "its_metals": "Zn at 1.71 Å (4 O)", "other_H_Å": 2.657, "Bader_charge_e": -0.15}], "from_the_chosen_site_Å": 1.15, "film's_change": {"furthest_move": "Zn by 1.34 Å", "move_over_0.5_Å": "4 Zn, 2 In and 4 O", "bonds_broken": "3 In–O and 4 Zn–O", "bonds_made": "2 In–O and 4 Zn–O"}, "formation_energy_eV": {"r²SCAN": 4.32, "HSE06": 4.73, "DD-PBE0": 5.07, "HISS": 5.57}, "of_which_the_images'_correction_in_r²SCAN_eV": 0.04}, {"charge": "0", "starting_structures": "39", "hydrogen_is": "two H on metals", "hydrogen": [{"nearest_O_Å": 2.721, "its_metals": "Ga at 1.66 Å (3 O), In at 1.88 Å (4 O)", "other_H_Å": 2.932, "Bader_charge_e": -0.44}, {"nearest_O_Å": 2.524, "its_metals": "Zn at 1.75 Å (4 O), In at 1.89 Å (5 O)", "other_H_Å": 2.932, "Bader_charge_e": -0.43}], "from_the_chosen_site_Å": 1.23, "film's_change": {"furthest_move": "Zn by 1.31 Å", "move_over_0.5_Å": "4 Zn, 3 O and 2 In", "bonds_broken": "3 In–O and 4 Zn–O", "bonds_made": "2 In–O, 1 Ga–O and 4 Zn–O"}, "atoms_within_3.5_Å_xyz": "H -0.05 -1.46 0.06; H 0.05 1.46 -0.06; Zn -0.80 1.31 1.46; Ga 1.36 -1.64 -0.80; O 2.00 0.04 -1.09; In -1.11 1.42 -1.55; O -2.37 0.80 0.21; O -0.40 -0.22 2.65; In -0.29 -2.16 1.79; O -0.04 0.35 -3.12; In 3.12 0.79 0.46; O -2.54 -0.38 -2.15; O 0.77 2.59 2.20", "H's_wavenumbers_cm⁻¹": [1663, 1326, 1152, 1022, 620, 518], "formation_energy_eV": {"r²SCAN": 3.61, "HSE06": 3.57, "DD-PBE0": 3.58, "HISS": 4.01, "HSE06, relaxed": 3.57}, "a_lower_form_one_hop_away": {"hop": "from two H on metals to one H on metal and a hydroxyl", "barrier_in_r²SCAN_eV": 1.4, "formation_energy_eV": {"r²SCAN": 3.23, "HSE06": 3.08, "DD-PBE0": 3.1, "HISS": 3.54, "HSE06, relaxed": 3.09}}, "to_add_for_a_free_energy_eV": {"note": "Those two gases can't be in equilibrium together. In H₂, water sets a far lower potential for O, which wasn't calculated."}}], "level_(+2/0)_from_the_conduction_edge_eV": {"r²SCAN": 0.72, "HSE06": 0.6, "DD-PBE0": 0.27, "HISS": 0.32, "HSE06, relaxed": 0.57}, "that_level_with_the_lower_forms_one_hop_away_eV": {"r²SCAN": 0.54, "HSE06": 0.35, "DD-PBE0": 0.03, "HISS": 0.08, "HSE06, relaxed": 0.33}, "stable_charge_at_the_conduction_edge,_before_any_hop": {"r²SCAN": "+2", "HSE06": "+2", "DD-PBE0": "+2", "HISS": "+2", "HSE06, relaxed": "+2"}, "those_methods_agree_on_it": true, "formation_energy_of_this_site's_vacancy_with_no_H,_before_any_settling_elsewhere,_by_charge_eV": {"+2": {"r²SCAN": 3.01, "HSE06": 3.33, "DD-PBE0": 4.01, "HISS": 4.53, "HSE06, relaxed": 3.39}, "0": {"r²SCAN": 2.8, "HSE06": 2.61, "DD-PBE0": 2.63, "HISS": 3.06, "HSE06, relaxed": 2.61}}, "energy_of_filling_it_from_H₂,_for_each_H,_with_electrons_at_the_conduction_edge_eV": {"from charge 0 to 0": {"r²SCAN": 0.41, "HSE06": 0.48, "DD-PBE0": 0.47, "HISS": 0.47, "HSE06, relaxed": 0.48}, "from charge +2 to 0": {"r²SCAN": 0.3, "HSE06": 0.12, "DD-PBE0": -0.21, "HISS": -0.26, "HSE06, relaxed": 0.09}}, "repeats": [{"method": "r²SCAN in VASP 6.6.1, with its usual PAW potentials (In_d, Ga_d, Zn, O and H), at 600 eV and at the same k-point and structures. Where a filled level lies within 0.5 eV of the conduction edge, the lower of a singlet and a triplet is taken. A charged cell's PBEsol start warns of BRMIX, as it begins from neutral atoms. The gases, the alignment, the gap and the edge are VASP's own, the last two from a run at Γ alone.", "cell's_gap_eV": 1.12, "formation_energy_by_charge_eV": {"+2": 2.22, "0": 3.54}, "level_(+2/0)_from_the_conduction_edge_eV": 0.66}], "notes": ["At charge +1, in relaxed HSE06, the electrons lie in the conduction band, so there is no value.", "At charge +1, the program warns of gap_may_close in relaxed HSE06.", "At charge +1, relaxing in HSE06 led to another structure, with a move of 1.2 Å, so that has no value.", "At charge 0, the film doesn't go back once the defect is undone, but in r²SCAN stays 0.15 eV over where it began."], "note_on_the_runs": "A run of rough relaxations has up to four, with the time of all and the steps of the longest.", "run_times": ["rough r²SCAN relaxations of a search, in our DFT code, 29 runs (162 to 163 atoms): 46 to 496 s each on 8 vCPUs (AMD EPYC, Intel Xeon).", "relaxations with a learned potential, and not DFT, 2 runs (163 atoms): 7 s each on one shared H100.", "r²SCAN relaxation and single point, in our DFT code, 4 runs (162 to 163 atoms): 142 to 439 s each on 8 vCPUs (AMD EPYC, Intel Xeon).", "single points in HSE06, DD-PBE0, HISS, with the search for lower states, in our DFT code, 2 runs (162 to 163 atoms): 35 to 39 s each on one H200.", "HSE06 relaxation and single point, in our DFT code, 2 runs (162 to 163 atoms): 19 to 28 s each on one H200.", "r²SCAN force constants by finite differences, in our DFT code, 3 runs (162 to 163 atoms): 152 to 815 s each on 8 vCPUs (AMD EPYC, Intel Xeon).", "single points in HSE06, DD-PBE0, HISS, with the search for lower states, in our DFT code (163 atoms): 5,315 s on 16 vCPUs (Intel Xeon).", "HSE06 relaxation and single point, in our DFT code (163 atoms): 71 s on one H100.", "single points in HSE06, DD-PBE0, HISS, with the search for lower states, in our DFT code (163 atoms): 40 s on one H100.", "HSE06 relaxation and single point, in our DFT code (163 atoms): 909 s on 16 vCPUs (Intel Xeon).", "the molecule O₂ in each method, in our DFT code (2 atoms): 66 s on one H200.", "the molecule H₂ in each method, in our DFT code (2 atoms): 73 s on one H200.", "rough r²SCAN relaxations of a search, in our DFT code (162 atoms): 12 s on one H200.", "r²SCAN relaxation and single point, in our DFT code (162 atoms): 12 s on one H200.", "single points in r²SCAN, HSE06, DD-PBE0, HISS, with the search for lower states, in our DFT code (162 atoms): 144 s on one H200.", "single points in HSE06, with the search for lower states, in our DFT code (162 atoms): 42 s on one H200."]}